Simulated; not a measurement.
{"formula": "Cu3TaTe3S", "space_group": "R3m", "property": "phonon spectrum", "method": {"name": "harmonic phonons by finite displacements in r²SCAN+rVV10", "program": "The DFT code for the forces and phonopy 4.13 for the interpolation, with our own scripts for the force constants and sums", "known_error": "In our tests of r²SCAN on insulators without moments, the highest optical frequency at Γ, without any longitudinal shift, was typically 1.3% from the measured one (91 crystals) and the entropy at 298 K 1.2% (62), with nine in ten within about 6 and 4%, but one soft polar mode was 30% too low."}, "notes": ["The force constants are from frozen waves at 4 distinct wavevectors, on a superlattice that is at least 11 Å across.", "The LO–TO splitting is from Born charges and ε∞ found by perturbation theory with r²SCAN.", "The optical frequencies at Γ are without the shift of the longitudinal modes.", "The sums over the modes are given whether or not the crystal survives to each temperature, and leave out anharmonicity and thermal expansion.", "An instability between the calculated wavevectors could be missed, as could a weak one to a uniform strain.", "The Debye temperature is that of a Debye spectrum with the same mean frequency, and can lie far from the usual one, which rests on the sound waves.", "The dispersion's lines are in the reciprocal axes of the conventional cell, and run from Γ up to the wave that doubles the primitive cell. A point with * is interpolated, which is least sure for the lowest branches, and can make a real mode imaginary. At ζ = 0 the longitudinal modes have their shift for that direction.", "Wavevectors q are in the reciprocal axes of the conventional cell.", "The values leave out spin–orbit coupling.", "The remaining notes are on the crystal's structure and ground state.", "r²SCAN+rVV10 puts Cu's and Ag's filled d levels too high, so such a compound's gap is typically 0.6 to 1.1 eV too narrow, and can close."], "structure": {"cell": {"a": 8.12, "c": 10.245}, "sites": [["Cu", "9b", 0.161, 0.839, 0], ["Ta", "3a", 0, 0, 0.1705], ["Te", "9b", 0.1776, 0.8224, 0.2544], ["S", "3a", 0, 0, 0.9452]], "relaxed_in": "r²SCAN+rVV10", "starting_structure": "a calculated one, made by putting other elements into a structure from the Materials Project or the Crystallography Open Database and relaxing it with the learned potential PET-OMat"}, "values": {"has_imaginary_modes": false, "highest_frequency_cm-1": 404, "optical_frequencies_at_gamma_cm-1": [64, 71, 71, 106, 109, 109, 134, 134, 139, 147, 147, 163, 167, 168, 168, 202, 231, 231, 257, 257, 398], "highest_longitudinal_frequency_at_gamma_cm-1": 404, "frequencies_at_zone_boundary_cm-1": {"q = (0, 0, 3/2)": [36, 42, 42, 70, 70, 80, 90, 90, 122, 133, 133, 144, 156, 163, 163, 165, 165, 172, 207, 233, 233, 256, 256, 403], "q = (1/2, 0, 1/2)": [38, 41, 60, 67, 70, 78, 106, 107, 107, 127, 132, 133, 143, 156, 163, 167, 169, 170, 199, 230, 231, 256, 260, 397], "q = (0, 1/2, 1)": [40, 59, 60, 67, 74, 77, 89, 109, 115, 127, 129, 134, 150, 161, 163, 164, 169, 172, 201, 228, 233, 258, 258, 399]}, "dispersion_cm-1": {"(ζ, 0, 0)": {"ζ = 0": [0, 0, 0, 64, 71, 71, 106, 109, 109, 134, 135, 139, 147, 147, 163, 167, 168, 168, 202, 231, 233, 257, 257, 398], "ζ = 3/8*": [31, 32, 54, 64, 71, 72, 106, 106, 112, 129, 130, 135, 147, 151, 164, 167, 169, 170, 199, 231, 231, 256, 259, 397], "ζ = 3/4*": [49, 49, 51, 62, 69, 78, 99, 100, 115, 129, 130, 139, 153, 155, 164, 167, 168, 171, 203, 231, 232, 256, 258, 400], "ζ = 9/8*": [43, 49, 50, 66, 68, 76, 96, 100, 117, 130, 131, 140, 155, 160, 160, 166, 168, 171, 206, 231, 233, 257, 257, 401], "ζ = 3/2": [40, 59, 60, 67, 74, 77, 89, 109, 115, 127, 129, 134, 150, 161, 163, 164, 169, 172, 201, 228, 233, 258, 258, 399]}, "(ζ, ζ, 0)": {"ζ = 0": [0, 0, 0, 64, 71, 71, 106, 109, 109, 134, 135, 139, 147, 147, 163, 167, 168, 168, 202, 231, 233, 257, 257, 398], "ζ = 1/6*": [23, 26, 44, 66, 70, 72, 106, 108, 111, 130, 133, 134, 147, 149, 163, 167, 169, 170, 200, 231, 232, 257, 258, 397], "ζ = 1/4*": [35, 38, 59, 65, 71, 72, 106, 107, 110, 128, 131, 133, 148, 151, 163, 167, 169, 170, 199, 230, 231, 257, 259, 397], "ζ = 1/3*": [42, 48, 62, 64, 71, 74, 101, 109, 110, 128, 130, 133, 149, 154, 163, 168, 169, 171, 199, 229, 232, 257, 259, 397], "ζ = 1/2": [40, 59, 60, 67, 74, 77, 89, 109, 115, 127, 129, 134, 150, 161, 163, 164, 169, 172, 201, 228, 233, 258, 258, 399]}, "(0, 0, ζ)": {"ζ = 0": [0, 0, 0, 64, 71, 71, 107, 109, 109, 134, 134, 139, 147, 147, 164, 167, 168, 168, 202, 231, 231, 257, 257, 404], "ζ = 3/8*": [23, 23, 38, 62, 71, 71, 108, 108, 109, 131, 131, 139, 150, 150, 163, 168, 168, 168, 203, 231, 231, 257, 257, 403], "ζ = 3/4*": [40, 40, 54, 66, 69, 69, 103, 103, 114, 129, 129, 140, 155, 155, 160, 167, 167, 169, 205, 232, 232, 257, 257, 401], "ζ = 9/8*": [42, 45, 45, 68, 68, 79, 95, 95, 119, 131, 131, 142, 158, 160, 160, 166, 166, 171, 207, 233, 233, 257, 257, 402], "ζ = 3/2": [36, 42, 42, 70, 70, 80, 90, 90, 122, 133, 133, 144, 156, 163, 163, 165, 165, 172, 207, 233, 233, 256, 256, 403]}}, "density_of_states": {"bin_width_cm-1": 25, "percent_of_modes": [0, 7, 15, 5, 10, 16, 22, 2, 3, 8, 8, 0, 0, 0, 0, 3, 1]}, "mean_frequency_cm-1": 150, "mean_frequency_by_element_cm-1": {"Cu": 135, "Ta": 151, "Te": 124, "S": 275}, "debye_temperature_of_the_mean_frequency_K": 289, "widest_gap_cm-1": 137, "branch_groups": [{"branches": 6, "range_cm-1": [0, 80], "kinetic_energy_percent": {"Te": 51, "Cu": 32, "Ta": 14}}, {"branches": 12, "range_cm-1": [89, 172], "kinetic_energy_percent": {"Cu": 54, "Te": 35}}, {"branches": 1, "range_cm-1": [198, 207], "kinetic_energy_percent": {"Te": 73, "Ta": 13, "Cu": 11}}, {"branches": 2, "range_cm-1": [228, 233], "kinetic_energy_percent": {"Te": 46, "Ta": 42}}, {"branches": 2, "range_cm-1": [256, 260], "kinetic_energy_percent": {"S": 82, "Cu": 14}}, {"branches": 1, "range_cm-1": [397, 404], "kinetic_energy_percent": {"S": 86, "Ta": 13}}], "zero_point_energy_meV_per_atom": 28.0, "vibrational_free_energy_meV_per_atom": {"50 K": 27, "100 K": 22, "200 K": -1, "298 K": -35, "600 K": -181, "1000 K": -436}, "vibrational_entropy_J_per_K_mol_atoms": {"50 K": 5.4, "100 K": 14.5, "200 K": 28.3, "298 K": 37.5, "600 K": 54.5, "1000 K": 67.1}, "isochoric_heat_capacity_J_per_K_mol_atoms": {"50 K": 9.1, "100 K": 17.1, "200 K": 22.2, "298 K": 23.6, "600 K": 24.6, "1000 K": 24.8}, "isochoric_specific_heat_at_298_K_J_per_g_K": 0.24, "mean_on_site_force_constant_N_per_m": {"Cu": 78, "Ta": 326, "Te": 144, "S": 160}, "rms_displacement_along_one_axis_at_298_K_Å": {"Cu": 0.116, "Ta": 0.082, "Te": 0.1, "S": 0.101}, "rms_displacement_along_one_axis_at_0_K_Å": {"Cu": 0.049, "Ta": 0.031, "Te": 0.038, "S": 0.05}, "rms_displacement_by_axis_at_298_K_Å": {"Cu": {"c": 0.121, "perpendicular to c": 0.113}, "Ta": {"c": 0.087, "perpendicular to c": 0.079}, "Te": {"c": 0.108, "perpendicular to c": 0.096}, "S": {"c": 0.095, "perpendicular to c": 0.103}}}, "ground_state": {"method": "r²SCAN+rVV10", "program": "dft", "energy_above_hull_meV_per_atom": 18, "magnetic_order": "none"}, "notes_on_the_results": {"notes": ["The zone's boundary is listed only where a wave doubles the cell. The softest mode there has 68% of its kinetic energy on Te and 32% on Cu, and moves the atoms mostly perpendicular to c."]}, "run_times": {"this_property": ["r²SCAN+rVV10 single point, 13 runs (8 atoms, 128 k-points): 20 to 32 s each on 4 vCPUs (AMD EPYC), summing to 6.3 min.", "r²SCAN+rVV10 single point, 34 runs (16 atoms): from 12 s (4×4×4 k-mesh) to 22 s (64 k-points) on 16 vCPUs (AMD EPYC), summing to 9.7 min.", "r²SCAN DFPT permittivity and Born charges with their ground state (8 atoms, 108 k-points, further k-points of its own for the field's response): 17 s on 16 vCPUs (AMD EPYC).", "phonopy, phonon spectrum and thermal properties from given force constants (8 atoms): 2 s on 4 vCPUs (AMD EPYC).", "phonopy, phonon density of states from given force constants (8 atoms): 2 s on 4 vCPUs (AMD EPYC).", "phonopy, phonon dispersion from given force constants (8 atoms): 2 s on 4 vCPUs (AMD EPYC).", "Together these used 3.1 vCPU-hours."]}}